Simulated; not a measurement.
{"molecule": "Hdmap", "what": "The cross section and rate for the ionisation of 1-dimethylamino-2-propanol by electrons, with its polarisability, in the gas", "formula": "C5H13NO", "smiles": "C[C@H](O)CN(C)C", "about": "Each species is calculated as one molecule in vacuum, in its lowest form found. Molecules are chosen to fill series, and some have never been made.", "method": {"structure": "The lowest form found of the neutral, a singlet, from starts that the learned potential OrbMol-v2 proposed. It was relaxed in ωB97X-D3(BJ), in PySCF.", "cross_section": "The binary-encounter-Bethe (BEB) model of Kim and Rudd (Phys. Rev. A 50, 3954), a formula with no fitted constant, on the binding and kinetic energies of Hartree–Fock orbitals from PySCF 2.15.1. Those are in def2-TZVP. The level with the largest share (99%) of the orbital that ωB97X-D3(BJ)'s ion lacks is moved to ωB97M-V's vertical ionisation energy, as is any that lies above that, and the others keep Hartree–Fock's energies, which are often too deep. The rates depend strongly on those levels, so they're rougher than the peak. It's the total over all the ions that a collision gives, but leaves out excitation followed by autoionisation. Orbitals of like energies are listed together.", "on_G₀W₀'s_levels": "The same sum, on ωB97X-D3(BJ)'s orbitals in that basis, with their binding energies from PySCF's G₀W₀ (density-fitted, by analytic continuation), and with no level moved. Each estimates a band of the photoelectron spectrum, without spin–orbit coupling, though beyond about 20 eV a real band often breaks up into satellites. Levels that DFT puts deeper than 40 eV only keep DFT's energies, and are marked so. A level's make-up is Löwdin's, in the free atoms' orbitals.", "dipole_and_polarisability": "ωB97M-V without its VV10 term, in PySCF, with all electrons in x2c-TZVPPall and diffuse functions. The polarisability is the electronic part alone, from the dipole in small static fields."}, "checks_against_measurements": ["On 13 measured peak cross sections of main-group molecules (etchants, CO2 and halides of Si, Ga, Ge and Sn), BEB on Hartree–Fock's levels is off by a mean of 1.54 Å² (20.6%), and it misses the limits that were set beforehand (20% in values, 50% in their differences, and 85% of those with the right sign). Its mean signed error is -9.8%, and its largest is 3.71 Å². Its differences between related molecules are 38% off, and 10 of the 11 that are clearly not zero have the right sign. On those 13, BEB on G₀W₀'s levels is off by 22.7%, and misses the limits too. On 7 more (alcohols, oxides of nitrogen and C2H2), which are too few to judge, the two are off by 12.5% and 20.6%, or 16.1% and 19.5% with a rough value for SiMe4.", "The rates, and the cross sections away from the peak, aren't checked.", "On 240 measured photoelectron bands up to 20 eV, of 50 small closed-shell molecules with no metal (matched in order), G₀W₀ is off by a mean of 0.24 eV (1.6%) and at most 1.0 eV, which passes the limit of 3% that was set beforehand. On 58 measured first bands of closed shells, many with heavy atoms, G₀W₀ is off by a mean of 0.15 eV (1.3%) and at most 0.5 eV, which passes the limit of 3% that was set beforehand. Radicals' aren't checked.", "On 16 measured polarisabilities (of hydrides, halides, three metallocenes and OsO4), ωB97M-V is off by a mean of 0.31 Å³ (3.6%), which passes the limit of 6% that was set beforehand, as do its trends. Its mean signed error is -2.2%, and its largest is 0.93 Å³. Its differences between related molecules are 11% off, and 23 of the 23 that are clearly not zero have the right sign."], "vertical_ionisation_energy_eV": {"ωB97M-V": 8.76, "PBE0-D3(BJ)": 8.55, "r²SCAN-D4": 8.36, "B2GP-PLYP-D3(BJ)": 8.75, "CCSD(T)": 8.84}, "Hartree–Fock_orbitals_[binding_eV,kinetic_eV,electrons]": [[10.1, 43.9, 2, "moved to the ionisation energy"], [11.6, 49.8, 2], [12.6, 44.7, 2], [13.8, 40.5, 4], [14.3, 31.5, 4], [14.5, 35.5, 2], [15.0, 28.0, 2], [15.3, 36.0, 2], [16.2, 35.4, 2], [16.8, 33.8, 2], [17.7, 31.5, 2], [18.2, 28.9, 2], [18.7, 39.1, 2], [21.2, 38.7, 2], [22.7, 39.3, 2], [25.9, 36.9, 4], [28.1, 40.3, 2], [33.6, 47.5, 2], [36.7, 66.7, 2], [306.1, 436.0, 10], [423.4, 601.9, 2], [558.8, 794.4, 2]], "BEB_cross_section_Å²": {"10 eV": 0.184, "12 eV": 0.513, "15 eV": 1.49, "20 eV": 4.77, "30 eV": 10.3, "50 eV": 15.3, "70 eV": 16.6, "100 eV": 16.5, "200 eV": 13.4, "500 eV": 7.97, "1000 eV": 4.86}, "its_peak": {"eV": 80, "Å²": 16.7}, "BEB_rate_coefficient_for_Maxwellian_electrons_m³_per_s": {"kT = 2 eV": {"value": 3.2e-16, "with_the_methods'_highest_and_lowest_ionisation_energies": [3.1e-16, 3.9e-16]}, "kT = 3 eV": {"value": 2.5e-15, "with_the_methods'_highest_and_lowest_ionisation_energies": [2.5e-15, 2.8e-15]}, "kT = 5 eV": {"value": 1.8e-14, "with_the_methods'_highest_and_lowest_ionisation_energies": [1.7e-14, 1.9e-14]}, "kT = 10 eV": {"value": 1e-13, "with_the_methods'_highest_and_lowest_ionisation_energies": [1e-13, 1e-13]}}, "on_G₀W₀'s_levels": {"G₀W₀_levels_[binding_eV,kinetic_eV,electrons,make-up]": [[9.0, 45.4, 2, "63% N 2p, 22% H 1s"], [10.3, 55.7, 2, "67% O 2p"], [11.7, 49.8, 2, "47% C 2p, 33% O 2p"], [12.7, 39.2, 2, "43% C 2p, 30% H 1s"], [13.0, 41.7, 2, "44% C 2p, 22% H 1s"], [13.5, 32.0, 4, "54% C 2p, 37% H 1s"], [13.7, 36.3, 2, "55% C 2p, 27% H 1s"], [14.2, 28.8, 2, "59% C 2p, 36% H 1s"], [14.4, 33.8, 2, "57% C 2p, 26% H 1s"], [15.0, 34.1, 2, "49% C 2p, 28% H 1s"], [15.7, 34.4, 2, "50% C 2p, 21% H 1s"], [16.5, 30.5, 4, "54% C 2p"], [17.2, 37.7, 2, "40% C 2p, 30% O 2p"], [19.3, 39.9, 2, "29% H 1s, 27% C 2p"], [20.3, 40.4, 2, "32% H 1s, 29% C 2s"], [23.0, 37.9, 4, "46% C 2s, 28% H 1s"], [24.6, 41.6, 2, "51% C 2s, 20% H 1s"], [28.8, 48.8, 2, "40% N 2s, 25% C 2s"], [31.3, 65.8, 2, "57% O 2s"], [280.1, 435.5, 10, "99% C 1s", "DFT's"], [392.3, 601.4, 2, "100% N 1s", "DFT's"], [522.3, 793.8, 2, "100% O 1s", "DFT's"]], "BEB_cross_section_Å²": {"10 eV": 0.128, "12 eV": 0.572, "15 eV": 2.02, "20 eV": 5.95, "30 eV": 12.1, "50 eV": 17.4, "70 eV": 18.6, "100 eV": 18.3, "200 eV": 14.7, "500 eV": 8.72, "1000 eV": 5.3}, "its_peak": {"eV": 78, "Å²": 18.7}, "BEB_rate_coefficient_for_Maxwellian_electrons_m³_per_s": {"kT = 2 eV": 3.6e-16, "kT = 3 eV": 3.1e-15, "kT = 5 eV": 2.1e-14, "kT = 10 eV": 1.2e-13}, "agreement": "Its first level, at 9.04 eV, is 3% above ωB97M-V's vertical ionisation energy. Its peak is 12% above that on Hartree–Fock's levels, and its rate at kT = 3 eV is 21% above theirs."}, "in_ωB97M-V": {"dipole_moment_D": 2.53, "mean_polarisability_Å³": 11.9}, "atoms_in_ωB97X-D3(BJ)_Å": "C 0.000 0.000 0.000; C -1.355 0.472 0.501; O -1.155 1.483 1.477; C -2.169 -0.669 1.117; N -3.361 -0.158 1.789; C -3.871 -1.091 2.782; C -4.406 0.227 0.850; H 0.566 0.846 -0.417; H 0.586 -0.429 0.828; H -0.116 -0.763 -0.786; H -1.917 0.894 -0.358; H -1.962 1.473 2.018; H -2.417 -1.428 0.345; H -1.539 -1.160 1.876; H -4.724 -0.641 3.312; H -4.212 -2.049 2.333; H -3.088 -1.316 3.522; H -5.254 0.665 1.398; H -4.781 -0.637 0.260; H -4.033 0.986 0.148", "run_times": ["ωB97X-D3(BJ) relaxations of a neutral species, with its vibrations, and its single points in four functionals and with spin–orbit coupling, and its ions at that structure, its Hartree–Fock orbitals and its dipole in small fields, in PySCF (20 atoms): 537 s on 8 vCPUs (AMD EPYC).", "ωB97X-D3(BJ) single points of a neutral and its cation, with the neutral's Hartree–Fock orbitals and G0W0 levels, in PySCF (20 atoms): 75 s on 8 vCPUs (AMD EPYC)."]}